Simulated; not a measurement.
{"formula": "LaAuZnP2", "space_group": "P3m1", "property": "Mössbauer parameters", "of": {"nucleus": "197Au"}, "method": {"name": "r²SCAN", "program": "dft", "known_error": "Those of linear gold(I) were 11 to 38% too small, and those of square-planar gold(III) up to 1.9 mm/s off, most of all where the measured one is near zero."}, "notes": ["Spin–orbit coupling is left out, which can move the gradients at and beside Au. In our tests it moved some heavy elements' by next to nothing, and Bi's in Bi₂Se₃ by over half.", "The remaining notes are on the crystal's structure and ground state.", "The ground state's two gaps alone don't show whether spin–orbit coupling has inverted the bands."], "caution": "The crystal's structure or ground state is in some doubt; see the notes after the results.", "structure": {"cell": {"a": 4.189, "c": 6.857}, "sites": [["La", "1a", 0, 0, 0], ["Au", "1b", "1/3", "2/3", 0.3318], ["Zn", "1c", "2/3", "1/3", 0.6159], ["P", "1b", "1/3", "2/3", 0.7302], ["P", "1c", "2/3", "1/3", 0.2534]], "relaxed_in": "r²SCAN", "starting_structure": "a calculated one, made by putting other elements into a structure from the Materials Project or the Crystallography Open Database and relaxing it with the learned potential PET-OMat"}, "values": {"sites": {"Au": {"isomer_shift_mm_per_s": null, "quadrupole_splitting_mm_per_s": 2.16, "Vzz_1e21_V_per_m2": 20.4, "asymmetry": 0, "Vzz_axis": "along c (towards a neighbouring P)"}}}, "ground_state": {"method": "r²SCAN", "program": "dft", "energy_above_hull_meV_per_atom": 36, "magnetic_order": "none"}, "notes_on_the_results": {"notes": ["The parameters are for atoms at rest. Velocities are for the γ ray of 77.3 keV. The splitting has the sign of eQVzz, for the ground level's tabulated quadrupole moment Q of +547 mb (Stone, IAEA, INDC(NDS)-0833, 2021).", "At Au the isomer shift comes out as +1.19 mm/s.", "By Löwdin's projections in the DFT code, Au's d orbitals hold 9.63 electrons, and dxy + dx²−y² − (dxz + dyz)/2 − dz² is −0.01, with z along the axis of Vzz. These counts move charge from anions to cations, so they compare only between sites with like neighbours, and to about 0.03 electron. A positive imbalance makes Vzz more positive, but uneven p orbitals, which aren't counted, often outweigh it.", "The isomer shift is against a source in Pt, from the density at the nucleus by a straight line that is fitted to the measured shifts of 12 sites. It misses those by nearly a fifth of their range, so the shift isn't given as a value.", "The remaining notes are on the crystal's structure and ground state.", "In r²SCAN, a gap as narrow as this crystal's is often half the real one, or less."]}, "run_times": {"this_property": ["r²SCAN single point with electric field gradients (5 atoms, 972 k-points): 48 s on 4 vCPUs (Intel Xeon).", "r²SCAN single point (5 atoms, 972 k-points): 15 s on 4 vCPUs (AMD EPYC).", "Together these used 4.2 vCPU-minutes."]}}